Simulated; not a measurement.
{"material": "P6₃/mmc Pt₂Si₃(0001) on Pm-3m Cu₃Au(111)", "family": "joints between two conductors", "design": {"substrate": "Cu3Au", "film": "Pt2Si3", "fit": 1}, "method": "One abrupt interface between two stoichiometric slabs in vacuum, at 0 K, with the film strained to the substrate. Indices are on the axes of each space group's standard setting. Each crystal was relaxed beforehand in r²SCAN+rVV10 in VASP. The learned potential PET-MAD ranked its faces and endings, and with D3 chose the arrangement, and but for magnetic metals and some other magnets set the film's thinning and inner displacements and each slab's far face, which DFT holds as they are. r²SCAN+rVV10 in our DFT code (PAW, 480 eV, dipole correction) relaxed up to 6 Å on each side of the interface, and the same atoms of each slab alone, for up to three pairs of endings. The values are those of the pair with the highest work of separation less the cost of its two cuts, which is the potential's less what the bare slabs gain in DFT.", "check_against_measurements": {"summary": "The works were compared with published values for 30 pairs. The 6 pairs of solid elements, whose values rest on estimated surface energies, were 0.27 J/m² off (root mean square), but the 24 of a metal on a carbide, nitride or boride, mostly measured as liquid drops and then raised by 28% (the median by which the solid metals' calculated surface energies exceed their liquids' measured surface tensions), were 1.3 J/m² too high on average, and their differences hardly beat predicting none (1.15 against 1.26 J/m²). The work functions of 41 faces, nearly all of elements, were 0.31 eV off, and 0.11 eV too low on average. Works between other compounds, and the distance, are unchecked. About a fifth of the library was added after this comparison: most of its magnets, ordered alloys and semimetals, every crystal of over 24 atoms, and those with Pr, Nd or a noble gas.", "properties": {"work of separation": {"bar": "missed, with an error in a change of 1.18 J/m², against a bar of 0.45 and 1.44 for predicting no change", "least_change_taken_as_resolved": "1.45 J/m²"}, "contact potential": {"bar": "missed, with an error in a change of 0.41 eV, against a bar of 0.30 and 0.82 for predicting no change", "least_change_taken_as_resolved": "0.45 eV"}}}, "warnings": ["Nothing tests how far the two crystals would react in time, or whether this interface could be grown. Other faces, endings or oxygen contents can give very different values."], "substrate": {"formula": "Cu3Au", "space_group": "Pm-3m", "lattice_lengths_A": [3.726, 3.726, 3.726], "face": "(111)", "cells_in_the_ending": 1, "outer_planes_before_relaxing": "Cu₃Au, Cu₃Au at 2.2 Å", "on_the_relaxed_bare_face": "each element's outermost atom lies at a depth of 0.0 Å for Au and 0.1 Å for Cu", "bare_work_function_eV": 5.0}, "film": {"formula": "Pt2Si3", "space_group": "P6_3/mmc", "lattice_lengths_A": [3.903, 3.903, 12.003], "face": "(0001)", "cells_in_the_ending": 1, "outer_planes_before_relaxing": "Si, Pt at 0.9 Å, Si at 2.2 Å", "on_the_relaxed_bare_face": "each element's outermost atom lies at a depth of 0.0 Å for Si and 0.6 Å for Pt", "note": "The lattice lengths are the unstrained crystal's, and the bare levels the strained film's.", "bare_work_function_eV": 4.7}, "fit": "7 cells of Pt₂Si₃(0001) on 4 of Cu₃Au(111), with [41-50] along [10-1], in 96.2 Å² and 166 atoms; the film is strained by +2.1% and +2.1% in the plane and −1.3% along its normal", "values": {"work_of_separation_J_per_m2": 2.57, "shortest_distance_across_A": 2.29, "contact_potential_eV": -0.3}, "standard_errors": {"work_of_separation_J_per_m2": 0.1, "contact_potential_eV": 0.14}, "definitions": {"work_of_separation_J_per_m2": "The energy to part the interface into two relaxed slabs, with the film still strained.", "shortest_distance_across_A": "The shortest distance between an atom of the substrate and one of the film.", "contact_potential_eV": "The film's work function less the substrate's, on the bare faces that join.", "standard_errors": "Rough allowances for tied endings, a field in a slab, charge in r²SCAN's bands or a semimetal's gap on the k-mesh. They aren't statistical, and leave out the method's own error."}, "search": ["the learned potential PET-MAD, with D3's dispersion, relaxed 48 placings of 3 pairs of endings, and has a work of separation of 2.63 J/m² for this one", "Cu₃Au ends, before relaxing and in one cell of its face, in Cu₃Au, Cu₃Au at 2.2 Å", "Pt₂Si₃ ends, before relaxing and in one cell of its face, in Si, Pt at 0.9 Å, Si at 2.2 Å"], "other_endings": ["in the same DFT with Pt₂Si₃ ending in Pt, Si at 0.9 Å, Si at 2.4 Å, which ranks 0.22 J/m² behind: contact potential −0.64 eV and work of separation 2.37 J/m², with a bare work function of 4.36 eV for Pt₂Si₃ and Pt–Cu nearest across (its joined cell's furthest atom, of Pt, moved 0.67 Å; less sure, for a slab that may have changed form)", "in the same DFT with Pt₂Si₃ ending in Si, Pt at 1.4 Å, Si at 2.2 Å, which ranks 0.25 J/m² behind: contact potential −0.58 eV and work of separation 2.37 J/m², with a bare work function of 4.43 eV for Pt₂Si₃ and Si–Cu nearest across (its joined cell's furthest atom, of Si, moved 0.67 Å)", "another pair of endings ties with the first, in this ranking or in the potential's alone, so its values could have come first"], "bonding": "shortest distance across 2.29 Å (Si–Cu, the film's atom first); contacts within 1.17 times their covalent radii and 0.7 Å of both atoms' shortest: Si–Cu 15.6 per nm² at 2.29–2.76 Å, Si–Au 3.1 per nm² at 2.41–2.42 Å, Pt–Cu 14.6 per nm² at 2.67–3.11 Å, Pt–Au 4.2 per nm² at 2.90–3.17 Å", "structure": {"cell_A": [[10.539, 0.0, 0.0], [-5.269, 9.127, 0.0], [0.0, 0.0, 35.84]], "symbols": "Cu Cu Cu Au Cu Cu Cu Au Cu Cu Cu Au Cu Cu Cu Au Cu Cu Cu Au Cu Cu Cu Au Cu Cu Cu Au Cu Cu Cu Au Cu Cu Cu Au Cu Cu Cu Au Cu Cu Cu Au Cu Cu Cu Au Cu Cu Cu Au Cu Cu Cu Au Cu Cu Cu Au Cu Cu Cu Au Cu Cu Cu Au Cu Cu Cu Au Cu Cu Cu Au Cu Cu Cu Au Cu Cu Cu Au Cu Cu Cu Au Cu Cu Cu Au Cu Cu Cu Au Si Pt Si Pt Si Si Pt Si Pt Si Si Pt Si Pt Si Si Pt Si Pt Si Si Pt Si Pt Si Si Pt Si Pt Si Si Pt Si Pt Si Si Pt Si Pt Si Si Pt Si Pt Si Si Pt Si Pt Si Si Pt Si Pt Si Si Pt Si Pt Si Si Pt Si Pt Si Si Pt Si Pt Si", "substrate_atoms": 96, "positions_from_the_learned_potential_A": [[-1.36, 3.83, 6.84], [0.0, 1.47, 6.84], [1.36, 3.83, 6.84], [2.64, 1.52, 6.72], [3.94, 0.77, 8.92], [2.64, 3.03, 8.92], [1.33, 0.77, 8.92], [0.0, 3.04, 8.94], [1.32, 2.28, 11.06], [0.0, 4.57, 11.06], [9.22, 2.28, 11.06], [-2.63, 4.56, 11.06], [-1.3, 3.8, 13.21], [0.0, 1.54, 13.2], [1.31, 3.8, 13.22], [2.65, 1.53, 13.19], [3.97, 0.76, 15.34], [2.63, 3.04, 15.35], [1.35, 0.78, 15.27], [0.01, 3.03, 15.4], [1.4, 2.24, 17.61], [0.0, 4.62, 17.56], [9.13, 2.26, 17.53], [0.04, 0.06, 17.35], [-3.99, 8.4, 6.84], [-2.63, 6.03, 6.84], [-1.27, 8.39, 6.84], [0.0, 6.09, 6.72], [1.31, 5.33, 8.92], [0.0, 7.6, 8.92], [-1.3, 5.33, 8.92], [-2.63, 7.61, 8.94], [-1.31, 6.85, 11.06], [2.63, 0.0, 11.06], [6.58, 6.84, 11.06], [0.0, 0.0, 11.06], [-3.95, 8.37, 13.18], [-2.64, 6.07, 13.19], [-1.32, 8.37, 13.21], [-0.0, 6.09, 13.2], [1.3, 5.32, 15.33], [-0.01, 7.62, 15.35], [-1.3, 5.32, 15.34], [-2.67, 7.58, 15.33], [-1.3, 6.83, 17.45], [-2.63, 9.13, 17.4], [6.52, 6.85, 17.65], [7.9, 4.56, 17.42], [3.91, 3.83, 6.84], [5.27, 1.47, 6.84], [6.63, 3.83, 6.84], [7.91, 1.52, 6.72], [9.21, 0.77, 8.92], [7.9, 3.03, 8.92], [6.6, 0.77, 8.92], [5.27, 3.04, 8.94], [6.59, 2.28, 11.06], [5.27, 4.57, 11.06], [3.95, 2.28, 11.06], [2.64, 4.56, 11.06], [3.95, 3.81, 13.2], [5.27, 1.53, 13.2], [6.59, 3.81, 13.18], [7.9, 1.52, 13.18], [9.21, 0.76, 15.29], [7.91, 3.04, 15.3], [6.57, 0.75, 15.32], [5.27, 3.07, 15.34], [6.59, 2.28, 17.44], [5.26, 4.62, 17.56], [3.96, 2.32, 17.51], [5.28, 0.01, 17.53], [1.27, 8.4, 6.84], [2.64, 6.03, 6.84], [4.0, 8.39, 6.84], [5.27, 6.09, 6.72], [6.57, 5.33, 8.92], [5.27, 7.6, 8.92], [3.97, 5.33, 8.92], [2.64, 7.61, 8.94], [3.95, 6.85, 11.06], [7.9, 0.0, 11.06], [1.31, 6.84, 11.06], [5.27, 0.0, 11.06], [1.31, 8.37, 13.2], [2.63, 6.07, 13.17], [3.96, 8.37, 13.18], [5.27, 6.08, 13.21], [6.57, 5.33, 15.36], [5.26, 7.59, 15.34], [3.94, 5.32, 15.35], [2.65, 7.57, 15.3], [3.95, 6.85, 17.56], [2.67, 9.09, 17.37], [1.3, 6.83, 17.45], [2.6, 4.58, 17.46], [5.32, 6.94, 29.12], [-2.97, 6.53, 28.52], [-3.7, 8.64, 27.42], [-2.75, 5.85, 25.83], [5.52, 6.32, 25.04], [-2.72, 5.99, 23.44], [5.58, 6.4, 22.62], [-3.54, 8.19, 21.73], [4.96, 5.9, 19.92], [-3.17, 5.6, 19.55], [1.55, 5.64, 29.12], [3.8, 5.23, 28.52], [3.07, 7.33, 27.42], [4.03, 4.55, 25.83], [1.76, 5.01, 25.04], [4.08, 4.64, 23.47], [1.81, 5.04, 22.7], [3.29, 6.65, 21.68], [1.24, 4.91, 20.02], [3.73, 3.87, 19.51], [4.56, 3.03, 29.12], [6.81, 2.62, 28.52], [6.08, 4.72, 27.42], [7.04, 1.94, 25.83], [4.77, 2.41, 25.04], [6.97, 2.01, 23.41], [4.69, 2.51, 22.61], [6.15, 4.07, 21.32], [5.34, 1.99, 19.94], [7.44, 1.07, 19.29], [-2.21, 4.33, 29.12], [0.04, 3.92, 28.52], [-0.69, 6.03, 27.42], [0.27, 3.24, 25.83], [-2.0, 3.71, 25.04], [0.19, 3.36, 23.47], [-2.04, 3.83, 22.62], [-0.42, 5.45, 21.75], [8.13, 3.21, 19.97], [-0.07, 3.03, 19.38], [0.8, 1.73, 29.12], [3.05, 1.32, 28.52], [2.32, 3.42, 27.42], [3.28, 0.63, 25.83], [1.01, 1.1, 25.04], [3.27, 0.71, 23.41], [0.95, 1.22, 22.69], [2.39, 2.88, 21.38], [0.92, 0.9, 20.02], [3.24, 1.08, 19.37], [-1.46, 8.25, 29.12], [0.79, 7.83, 28.52], [5.33, 0.81, 27.42], [1.02, 7.15, 25.83], [-1.25, 7.62, 25.04], [1.03, 7.24, 23.44], [-1.17, 7.7, 22.51], [0.45, 9.03, 21.14], [-2.19, 7.79, 19.79], [0.0, 6.87, 19.44], [7.57, 0.42, 29.12], [9.82, 0.01, 28.52], [9.09, 2.12, 27.42], [4.78, 8.46, 25.83], [2.51, 8.93, 25.04], [4.76, 8.53, 23.45], [2.54, 8.96, 22.56], [9.25, 1.6, 21.52], [2.28, 7.85, 19.84], [4.65, 8.25, 19.46]], "relaxed_positions_A": [[-1.36, 3.83, 6.84], [0.0, 1.47, 6.84], [1.36, 3.83, 6.84], [2.64, 1.52, 6.72], [3.94, 0.77, 8.92], [2.64, 3.03, 8.92], [1.33, 0.77, 8.92], [0.0, 3.04, 8.94], [1.32, 2.28, 11.06], [0.0, 4.57, 11.06], [9.22, 2.28, 11.06], [-2.63, 4.56, 11.06], [-1.31, 3.8, 13.22], [-0.01, 1.53, 13.21], [1.3, 3.8, 13.22], [2.64, 1.53, 13.19], [3.95, 0.76, 15.34], [2.62, 3.02, 15.36], [1.33, 0.78, 15.29], [-0.01, 3.03, 15.43], [1.39, 2.23, 17.64], [-0.0, 4.61, 17.59], [9.12, 2.25, 17.55], [0.02, 0.05, 17.37], [-3.99, 8.4, 6.84], [-2.63, 6.03, 6.84], [-1.27, 8.39, 6.84], [0.0, 6.09, 6.72], [1.31, 5.33, 8.92], [0.0, 7.6, 8.92], [-1.3, 5.33, 8.92], [-2.63, 7.61, 8.94], [-1.31, 6.85, 11.06], [2.63, 0.0, 11.06], [6.58, 6.84, 11.06], [0.0, 0.0, 11.06], [-3.96, 8.36, 13.18], [-2.64, 6.08, 13.19], [-1.33, 8.36, 13.21], [-0.01, 6.09, 13.2], [1.28, 5.32, 15.33], [-0.02, 7.63, 15.36], [-1.31, 5.33, 15.34], [-2.68, 7.58, 15.35], [-1.3, 6.84, 17.46], [-2.63, 9.12, 17.41], [6.54, 6.87, 17.67], [7.91, 4.54, 17.42], [3.91, 3.83, 6.84], [5.27, 1.47, 6.84], [6.63, 3.83, 6.84], [7.91, 1.52, 6.72], [9.21, 0.77, 8.92], [7.9, 3.03, 8.92], [6.6, 0.77, 8.92], [5.27, 3.04, 8.94], [6.59, 2.28, 11.06], [5.27, 4.57, 11.06], [3.95, 2.28, 11.06], [2.64, 4.56, 11.06], [3.94, 3.81, 13.19], [5.26, 1.53, 13.21], [6.58, 3.8, 13.19], [7.89, 1.52, 13.19], [9.18, 0.77, 15.31], [7.89, 3.03, 15.31], [6.55, 0.75, 15.35], [5.25, 3.07, 15.35], [6.56, 2.3, 17.45], [5.26, 4.61, 17.56], [3.96, 2.31, 17.51], [5.25, 0.01, 17.56], [1.27, 8.4, 6.84], [2.64, 6.03, 6.84], [4.0, 8.39, 6.84], [5.27, 6.09, 6.72], [6.57, 5.33, 8.92], [5.27, 7.6, 8.92], [3.97, 5.33, 8.92], [2.64, 7.61, 8.94], [3.95, 6.85, 11.06], [7.9, 0.0, 11.06], [1.31, 6.84, 11.06], [5.27, 0.0, 11.06], [1.32, 8.36, 13.2], [2.62, 6.08, 13.18], [3.94, 8.37, 13.19], [5.26, 6.08, 13.21], [6.56, 5.32, 15.36], [5.25, 7.58, 15.35], [3.92, 5.32, 15.35], [2.63, 7.57, 15.34], [3.96, 6.83, 17.58], [2.63, 9.1, 17.41], [1.3, 6.86, 17.49], [2.58, 4.6, 17.44], [5.32, 6.92, 29.17], [-2.97, 6.51, 28.57], [-3.7, 8.62, 27.47], [-2.74, 5.83, 25.87], [5.53, 6.3, 25.08], [-2.73, 6.03, 23.49], [5.57, 6.44, 22.64], [-3.55, 8.18, 21.71], [5.05, 5.89, 19.93], [-3.13, 5.6, 19.53], [1.56, 5.62, 29.17], [3.81, 5.21, 28.57], [3.07, 7.31, 27.47], [4.03, 4.53, 25.87], [1.76, 5.0, 25.08], [4.08, 4.67, 23.52], [1.81, 5.08, 22.74], [3.29, 6.67, 21.65], [1.31, 4.86, 20.04], [3.7, 3.95, 19.48], [4.57, 3.01, 29.17], [6.82, 2.6, 28.57], [6.08, 4.71, 27.47], [7.04, 1.92, 25.87], [4.77, 2.39, 25.08], [7.02, 2.05, 23.47], [4.71, 2.55, 22.65], [6.2, 4.09, 21.4], [5.27, 2.07, 19.98], [7.35, 1.12, 19.31], [-2.21, 4.32, 29.17], [0.04, 3.91, 28.57], [-0.69, 6.01, 27.47], [0.27, 3.22, 25.87], [-2.0, 3.69, 25.08], [0.22, 3.38, 23.51], [-2.01, 3.88, 22.65], [-0.41, 5.49, 21.76], [8.16, 3.22, 19.98], [-0.04, 3.01, 19.43], [0.8, 1.71, 29.17], [3.05, 1.3, 28.57], [2.32, 3.4, 27.47], [3.28, 0.62, 25.87], [1.01, 1.09, 25.08], [3.29, 0.74, 23.48], [1.0, 1.25, 22.71], [2.45, 2.91, 21.56], [0.9, 0.84, 20.02], [3.2, 1.08, 19.37], [-1.46, 8.23, 29.17], [0.79, 7.82, 28.57], [5.33, 0.79, 27.47], [1.02, 7.14, 25.87], [-1.25, 7.6, 25.08], [1.04, 7.3, 23.5], [-1.16, 7.76, 22.55], [0.45, 9.16, 21.29], [-2.14, 7.77, 19.82], [0.03, 6.85, 19.48], [7.58, 0.41, 29.17], [9.83, -0.01, 28.57], [9.1, 2.1, 27.47], [4.78, 8.44, 25.87], [2.52, 8.91, 25.08], [4.78, 8.57, 23.51], [2.57, 9.02, 22.59], [9.28, 1.63, 21.55], [2.21, 7.94, 19.9], [4.58, 8.22, 19.46]], "largest_force_eV_per_A": 0.038}, "run_times": ["structure search with the learned potential PET-MAD and D3 (166 atoms): 394 s on 16 vCPUs (AMD EPYC).", "r²SCAN+rVV10 relaxation of a slab in our DFT code, 7 runs (70 to 166 atoms): 79 to 949 s each on 16 vCPUs (Intel Xeon).", "r²SCAN+rVV10 single point of a slab in our DFT code, 7 runs (70 to 166 atoms): 124 to 1,548 s each on 16 vCPUs (Intel Xeon)."]}